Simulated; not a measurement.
{"formula": "Hg2Co3O8", "space_group": "P-1", "property": "band gap", "method": {"name": "HSE06, without phonons or spin–orbit coupling, but for the values that name the coupling", "program": "dft", "known_error": "In our tests on 44 magnetic insulators of 3d metals, HSE06 missed the measured gap, mostly an edge of absorption, by 0.7 eV on average, and was usually too wide."}, "notes": ["The least direct gap is taken within one spin.", "HSE06's band edges were sought on its k-mesh, at points where the ground state's bands lie at or near their edges, and where its own levels pointed to a narrower gap. So a place that symmetry doesn't fix is usually taken from those bands, and is only rough.", "That is with the moments along c, and is only an estimate, since a magnet's band edges may be other states in the two methods.", "Coordinates of k are in the reciprocal axes of the conventional cell.", "The remaining notes are on the crystal's structure and ground state.", "r²SCAN+U can choose the wrong magnetic order, or give one to a crystal that really has none.", "With a U, an order of the d orbitals can distort a crystal far more than it really does."], "caution": "The crystal's structure or ground state is in some doubt; see the notes after the results.", "values": {"band_gap_eV": 1.92, "gap_type": "between opposite spins", "valence_top_at": "Γ", "conduction_bottom_at": "near k = (0.44, −0.27, 0.13)", "least_direct_gap_eV": 2.13, "least_direct_gap_at": "near k = (0.45, 0.08, 0.19)", "band_gap_with_spin_orbit_eV": 1.89, "sizes_of_the_largest_moments_within_atomic_spheres_μB": {"Co": 0.98, "O": 0.14}}, "structure": {"cell": {"a": 4.898, "b": 5.714, "c": 6.139, "alpha": 63.61, "beta": 73, "gamma": 89.7}, "sites": [["Hg", "2i", 0.1762, 0.7139, 0.5558], ["Co", "1a", 0, 0, 0], ["Co", "2i", 0.4923, 0.2556, 0.9993], ["O", "2i", 0.1136, 0.687, 0.1923], ["O", "2i", 0.1158, 0.1315, 0.1916], ["O", "2i", 0.4046, 0.0865, 0.811], ["O", "2i", 0.4626, 0.589, 0.798]], "relaxed_in": "r²SCAN+U (U = 2.3 eV on Co)", "starting_structure": "a guess, made by putting other elements into a structure that a learned potential had relaxed, and scaling its cell"}, "ground_state": {"method": "r²SCAN+U", "program": "dft", "energy_above_hull_meV_per_atom": 102, "band_gap_eV": 0.91, "band_gap_with_spin_orbit_eV": 0.88, "magnetic_order": "ferrimagnetic", "kind_of_order_is_decided_in_this_method": false}, "notes_on_the_results": {"notes": ["The valence top is in the minority spin, and the conduction bottom in the other.", "The gap with spin–orbit coupling is HSE06's, less the 0.03 eV that the coupling takes from the gap in r²SCAN+U on this structure.", "The remaining notes are on the crystal's structure and ground state.", "The crystal's relaxation began in space group C2/m with 13 atoms in the primitive cell, and didn't keep that symmetry.", "The magnetic order is undecided, since the lowest states are too close to rank with confidence.", "The gap depends on the order: in r²SCAN+U and on the same k-points, another state, with opposed spins and no net moment, has a gap that is 0.06 eV narrower."]}, "run_times": {"this_property": ["HSE06 single point with band energies (13 atoms, 60 k-points, bands at 11 k-points, spin-polarised): 2.3 min on 16 vCPUs (Intel Xeon)."]}}